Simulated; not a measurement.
{"formula": "La3Ir2Sn4", "space_group": "C2/m", "property": "electric field gradients and quadrupole couplings", "method": {"name": "r²SCAN", "program": "dft", "known_error": "These runs use's own PAW data, which differ from the ground state's."}, "notes": ["The gradients are for atoms at rest. Vzz is the tensor's principal value of largest size. A coupling is the size of eQVzz/h, for the isotope's tabulated quadrupole moment Q (Stone, IAEA, INDC(NDS)-0833, 2021). A site's number counts its element's sites in the structure's order.", "Spin–orbit coupling is left out, which can move the gradients at and beside Ir and Sn. In our tests it moved some heavy elements' by next to nothing, and Bi's in Bi₂Se₃ by over half."], "caution": "Some of these results are doubtful; see the notes after them.", "values": {"sites": {"La1": {"Vzz_1e21_V_per_m2": 6.48, "asymmetry": 0.12, "isotope": "139La", "quadrupole_coupling_size_MHz": 32.3, "highest_NQR_line_MHz": 6.9}, "La2": {"Vzz_1e21_V_per_m2": 8.25, "asymmetry": 0.8, "isotope": "139La", "quadrupole_coupling_size_MHz": 41.1, "highest_NQR_line_MHz": 8.2}, "Ir": {"Vzz_1e21_V_per_m2": 12.5, "asymmetry": 0.64, "Vzz_axis": "towards a neighbouring Sn", "isotope": "191Ir", "quadrupole_coupling_size_MHz": 247, "highest_NQR_line_MHz": 132}, "Sn1": {"Vzz_1e21_V_per_m2": 15.2, "asymmetry": 0.54}, "Sn2": {"Vzz_1e21_V_per_m2": -20.5, "asymmetry": 0.16}}}, "structure": {"cell": {"a": 11.909, "b": 4.627, "c": 8.937, "beta": 106.56}, "sites": [["La", "2a", 0, 0, 0], ["La", "4i", 0.3724, 0, 0.313], ["Ir", "4i", 0.2987, 0, 0.6214], ["Sn", "4i", 0.095, 0, 0.392], ["Sn", "4i", 0.2948, 0, 0.9206]], "relaxed_in": "r²SCAN", "starting_structure": "a calculated one from the Alexandria database"}, "ground_state": {"method": "r²SCAN", "program": "dft", "energy_above_hull_meV_per_atom": 62, "magnetic_order": "none"}, "notes_on_the_results": {"notes": ["By Löwdin's projections in the DFT code, Ir's d orbitals hold 8.13 electrons, and dxy + dx²−y² − (dxz + dyz)/2 − dz² is +0.08, with z along the axis of Vzz. These counts move charge from anions to cations, so they compare only between sites with like neighbours, and to about 0.03 electron. A positive imbalance makes Vzz more positive, but uneven p orbitals, which aren't counted, often outweigh it.", "The gradient at Ir is less sure than the known error says.", "At La1, La2, Sn1 and Sn2, a coarser mesh of k-points may change the gradient by up to a quarter, or by 0.04 × 10²¹ V/m² where it is small."]}, "run_times": {"this_property": ["r²SCAN single point with electric field gradients (9 atoms, 1,728 k-points): 1.9 min on 16 vCPUs (Intel Xeon).", "r²SCAN single point with electric field gradients on a coarser k-mesh as a check (9 atoms, 810 k-points): 7.0 min on 4 vCPUs (Intel Xeon).", "r²SCAN single point (9 atoms, 450 k-points): 19 s on 16 vCPUs (AMD EPYC).", "Together these used 63 vCPU-minutes."]}}